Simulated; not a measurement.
{"formula": "La12Co5Ru", "space_group": "C2/m", "property": "electric field gradients and quadrupole couplings", "method": {"name": "r²SCAN+rVV10", "program": "dft", "known_error": "In our tests on 74 crystals, 83 quadrupole couplings of various elements lay typically 10% from the measured ones, and within 25% four times in five, though small ones can be far off."}, "notes": ["The gradients are for atoms at rest. Vzz is the tensor's principal value of largest size. A coupling is the size of eQVzz/h, for the isotope's tabulated quadrupole moment Q (Stone, IAEA, INDC(NDS)-0833, 2021). A site's number counts its element's sites in the structure's order.", "The remaining notes are on the crystal's structure and ground state.", "r²SCAN puts the magnetic metals Cr, Fe and Co too low in energy beside many of their compounds, so one that has been made can seem unstable, most of all where that element is among its competing phases."], "caution": "Some of these results are doubtful; see the notes after them.", "values": {"sites": {"La1": {"Vzz_1e21_V_per_m2": 4.98, "asymmetry": 0.08, "isotope": "139La", "quadrupole_coupling_size_MHz": 24.8, "highest_NQR_line_MHz": 5.31}, "La2": {"Vzz_1e21_V_per_m2": 7.47, "asymmetry": 0.03, "isotope": "139La", "quadrupole_coupling_size_MHz": 37.2, "highest_NQR_line_MHz": 7.97}, "La3": {"Vzz_1e21_V_per_m2": 5.01, "asymmetry": 0.15, "isotope": "139La", "quadrupole_coupling_size_MHz": 25.0, "highest_NQR_line_MHz": 5.34}, "La4": {"Vzz_1e21_V_per_m2": 7.37, "asymmetry": 0.14, "isotope": "139La", "quadrupole_coupling_size_MHz": 36.7, "highest_NQR_line_MHz": 7.85}, "Co1": {"Vzz_1e21_V_per_m2": -0.75, "asymmetry": 0.64, "Vzz_axis": "at 72° to its shortest bond (to La)", "isotope": "59Co", "quadrupole_coupling_size_MHz": 7.63, "highest_NQR_line_MHz": 1.56}, "Co2": {"Vzz_1e21_V_per_m2": -0.65, "asymmetry": 0.17, "Vzz_axis": "at 61° to its shortest bond (to La)", "isotope": "59Co", "quadrupole_coupling_size_MHz": 6.58, "highest_NQR_line_MHz": 1.41}, "Co3": {"Vzz_1e21_V_per_m2": -0.59, "asymmetry": 0.53, "Vzz_axis": "at 84° to its shortest bond (to La)", "isotope": "59Co", "quadrupole_coupling_size_MHz": 5.95, "highest_NQR_line_MHz": 1.24}, "Ru": {"Vzz_1e21_V_per_m2": -1.87, "asymmetry": 0.13, "isotope": "101Ru", "quadrupole_coupling_size_MHz": 20.8, "highest_NQR_line_MHz": 6.22}}}, "structure": {"cell": {"a": 7.095, "b": 12.231, "c": 12.638, "beta": 100.67}, "sites": [["La", "4i", 0.1227, 0, 0.3826], ["La", "4i", 0.2965, 0, 0.8857], ["La", "8j", 0.1287, 0.3305, 0.3821], ["La", "8j", 0.2044, 0.1662, 0.1137], ["Co", "2a", 0, 0, 0], ["Co", "4g", 0, 0.3337, 0], ["Co", "4h", 0, 0.1668, 0.5], ["Ru", "2d", 0, 0.5, 0.5]], "relaxed_in": "r²SCAN+rVV10", "starting_structure": "a calculated one from the Alexandria database"}, "ground_state": {"method": "r²SCAN+rVV10", "program": "dft", "energy_above_hull_meV_per_atom": 125, "magnetic_order": "none"}, "notes_on_the_results": {"notes": ["At Co1, a coarser mesh of k-points changes the gradient by 14%.", "At Co2, a coarser mesh of k-points changes the gradient by 17%.", "At Co3, a coarser mesh of k-points changes the gradient by 6%.", "By Löwdin's projections, Co1's d orbitals hold 8.02 electrons, and dxy + dx²−y² − (dxz + dyz)/2 − dz² is 0.00, with z along the axis of Vzz; Co2's d orbitals hold 8.02 electrons, and dxy + dx²−y² − (dxz + dyz)/2 − dz² is 0.00, with z along the axis of Vzz; Co3's d orbitals hold 8.03 electrons, and dxy + dx²−y² − (dxz + dyz)/2 − dz² is 0.00, with z along the axis of Vzz. These counts move charge from anions to cations, so they compare only between sites with like neighbours, and to about 0.03 electron. A positive imbalance makes Vzz more positive, but uneven p orbitals, which aren't counted, often outweigh it.", "At La1, La2, La3, La4 and Ru, a coarser mesh of k-points may change the gradient by up to a quarter, or by 0.04 × 10²¹ V/m² where it is small."]}, "run_times": {"this_property": ["r²SCAN+rVV10 single point with electric field gradients, 2 runs (18 atoms): 43 s (168 k-points) and 87 s (405 k-points) on 16 vCPUs (AMD EPYC).", "r²SCAN+rVV10 single point (18 atoms, 168 k-points): 70 s on 16 vCPUs (AMD EPYC).", "Together these used 53 vCPU-minutes."]}}